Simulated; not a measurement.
{"material": "P6₃/mmc ScTe(10-10) on Im-3m Fe(111)", "family": "joints between two conductors", "design": {"substrate": "Fe", "film": "ScTe", "fit": 1}, "method": "One abrupt interface between two stoichiometric slabs in vacuum, at 0 K, with the film strained to the substrate. Indices are on the axes of each space group's standard setting. Each crystal was relaxed beforehand in r²SCAN+rVV10 in VASP. The learned potential PET-MAD ranked its faces and endings, and with D3 chose the arrangement, and but for magnetic metals and some other magnets set the film's thinning and inner displacements and each slab's far face, which DFT holds as they are. r²SCAN+rVV10 in our DFT code (PAW, 480 eV, dipole correction) relaxed up to 6 Å on each side of the interface, and the same atoms of each slab alone, for up to three pairs of endings. The values are those of the pair with the highest work of separation less the cost of its two cuts, which is the potential's less what the bare slabs gain in DFT.", "check_against_measurements": {"summary": "The works were compared with published values for 30 pairs. The 6 pairs of solid elements, whose values rest on estimated surface energies, were 0.27 J/m² off (root mean square), but the 24 of a metal on a carbide, nitride or boride, mostly measured as liquid drops and then raised by 28% (the median by which the solid metals' calculated surface energies exceed their liquids' measured surface tensions), were 1.3 J/m² too high on average, and their differences hardly beat predicting none (1.15 against 1.26 J/m²). The work functions of 41 faces, nearly all of elements, were 0.31 eV off, and 0.11 eV too low on average. Works between other compounds, and the distance, are unchecked. About a fifth of the library was added after this comparison: most of its magnets, ordered alloys and semimetals, every crystal of over 24 atoms, and those with Pr, Nd or a noble gas.", "properties": {"work of separation": {"bar": "missed, with an error in a change of 1.18 J/m², against a bar of 0.45 and 1.44 for predicting no change", "least_change_taken_as_resolved": "1.45 J/m²"}, "contact potential": {"bar": "missed, with an error in a change of 0.41 eV, against a bar of 0.30 and 0.82 for predicting no change", "least_change_taken_as_resolved": "0.45 eV"}}}, "warnings": ["Nothing tests how far the two crystals would react in time, or whether this interface could be grown. Other faces, endings or oxygen contents can give very different values."], "caution": "Some of these results are doubtful; see the notes after them.", "substrate": {"formula": "Fe", "space_group": "Im-3m", "lattice_lengths_A": [2.855, 2.855, 2.855], "face": "(111)", "cells_in_the_ending": 1, "outer_planes_before_relaxing": "Fe, Fe at 0.8 Å, Fe at 1.6 Å, Fe at 2.5 Å", "bare_work_function_eV": 3.85}, "film": {"formula": "ScTe", "space_group": "P6_3/mmc", "lattice_lengths_A": [4.122, 4.122, 13.718], "face": "(10-10)", "cells_in_the_ending": 1, "outer_planes_before_relaxing": "Te, Sc₂ at 1.2 Å, Te₂ at 2.4 Å", "on_the_relaxed_bare_face": "each element's outermost atom lies at a depth of 0.0 Å for Te and 1.4 Å for Sc", "note": "The lattice lengths are the unstrained crystal's, and the bare levels the strained film's.", "bare_work_function_eV": 3.6}, "fit": "1 cell of ScTe(10-10) on 4 of Fe(111), with [1-210] along [10-1], in 56.5 Å² and 88 atoms; the film is strained by +2.0% and −2.1% in the plane and −0.2% along its normal", "values": {"work_of_separation_J_per_m2": 1.59, "shortest_distance_across_A": 2.56, "contact_potential_eV": -0.25}, "standard_errors": {}, "definitions": {"work_of_separation_J_per_m2": "The energy to part the interface into two relaxed slabs, with the film still strained.", "shortest_distance_across_A": "The shortest distance between an atom of the substrate and one of the film.", "contact_potential_eV": "The film's work function less the substrate's, on the bare faces that join."}, "search": ["the learned potential PET-MAD, with D3's dispersion, relaxed 32 placings, and has a work of separation of 1.87 J/m² for this one", "ScTe ends, before relaxing and in one cell of its face, in Te, Sc₂ at 1.2 Å, Te₂ at 2.4 Å", "the potential has no spin, and was given Cr in place of Fe", "in the search, ferromagnetic Fe kept its bulk's structure throughout"], "other_endings": [], "bonding": "shortest distance across 2.56 Å (Sc–Fe, the film's atom first); contacts within 1.17 times their covalent radii and 0.7 Å of both atoms' shortest: Sc–Fe 15.9 per nm² at 2.56–3.02 Å, Te–Fe 17.7 per nm² at 2.57–3.01 Å", "structure": {"cell_A": [[4.038, 0.0, 0.0], [0.0, 13.986, 0.0], [0.0, 0.0, 40.32]], "symbols": "Fe Fe Fe Fe Fe Fe Fe Fe Fe Fe Fe Fe Fe Fe Fe Fe Fe Fe Fe Fe Fe Fe Fe Fe Fe Fe Fe Fe Fe Fe Fe Fe Fe Fe Fe Fe Fe Fe Fe Fe Fe Fe Fe Fe Fe Fe Fe Fe Fe Fe Fe Fe Fe Fe Fe Fe Te Sc Sc Te Te Sc Sc Te Sc Sc Te Te Te Sc Sc Te Sc Sc Te Te Te Sc Sc Te Sc Sc Te Te Te Sc Sc Te", "substrate_atoms": 56, "positions_from_the_learned_potential_A": [[4.04, 2.33, 7.01], [4.04, 0.0, 7.83], [2.02, 1.17, 8.66], [4.04, 2.33, 9.48], [0.0, 0.0, 10.31], [2.02, 1.17, 11.13], [4.04, 2.33, 11.96], [4.04, 0.0, 12.78], [2.02, 1.17, 13.6], [0.0, 2.33, 14.43], [0.0, 0.0, 15.25], [2.02, 1.17, 16.08], [0.0, 2.33, 16.9], [0.0, 0.0, 17.72], [2.02, 5.83, 7.01], [2.02, 3.5, 7.83], [0.0, 4.66, 8.66], [2.02, 5.83, 9.48], [2.02, 3.5, 10.31], [0.0, 4.66, 11.13], [2.02, 5.83, 11.96], [2.02, 3.5, 12.78], [4.04, 4.66, 13.6], [2.02, 5.83, 14.43], [2.02, 3.5, 15.25], [0.0, 4.66, 16.08], [2.02, 5.83, 16.9], [2.02, 3.5, 17.72], [4.04, 9.32, 7.01], [4.04, 6.99, 7.83], [2.02, 8.16, 8.66], [4.04, 9.32, 9.48], [0.0, 6.99, 10.31], [2.02, 8.16, 11.13], [4.04, 9.32, 11.96], [4.04, 6.99, 12.78], [2.02, 8.16, 13.6], [0.0, 9.32, 14.43], [0.0, 6.99, 15.25], [2.02, 8.16, 16.08], [0.0, 9.32, 16.9], [0.0, 6.99, 17.72], [2.02, 12.82, 7.01], [2.02, 10.49, 7.83], [0.0, 11.66, 8.66], [2.02, 12.82, 9.48], [2.02, 10.49, 10.31], [0.0, 11.66, 11.13], [2.02, 12.82, 11.96], [2.02, 10.49, 12.78], [4.04, 11.66, 13.6], [2.02, 12.82, 14.43], [2.02, 10.49, 15.25], [0.0, 11.66, 16.08], [2.02, 12.82, 16.9], [2.02, 10.49, 17.72], [4.03, 7.11, 33.31], [2.01, 8.76, 31.92], [2.01, 5.45, 31.93], [4.03, 3.43, 31.3], [4.03, 10.78, 31.3], [2.01, 12.14, 29.73], [2.01, 2.07, 29.73], [2.01, 7.1, 29.68], [4.03, 9.07, 28.82], [4.03, 5.14, 28.81], [4.03, 0.11, 28.82], [2.01, 3.63, 27.45], [2.01, 10.58, 27.46], [4.03, 12.3, 26.36], [4.03, 1.91, 26.35], [4.03, 7.1, 26.39], [2.01, 8.9, 25.19], [2.01, 5.31, 25.19], [2.01, 0.11, 25.15], [4.03, 3.57, 23.97], [4.03, 10.63, 24.05], [2.01, 12.21, 22.73], [2.01, 1.96, 22.57], [2.02, 7.1, 22.89], [4.04, 8.89, 21.87], [0.0, 5.36, 21.73], [4.03, 13.97, 21.64], [2.02, 5.37, 19.56], [2.02, 10.24, 20.38], [4.04, 11.9, 19.1], [0.0, 2.93, 19.72], [2.02, 1.03, 18.86]], "relaxed_positions_A": [[4.04, 2.33, 7.01], [4.04, 0.0, 7.83], [2.02, 1.17, 8.66], [4.04, 2.33, 9.48], [0.0, 0.0, 10.31], [2.02, 1.17, 11.13], [4.04, 2.33, 11.96], [4.04, -0.0, 12.75], [2.02, 1.17, 13.57], [0.0, 2.35, 14.4], [0.0, -0.01, 15.19], [2.02, 1.18, 15.98], [0.0, 2.35, 16.84], [0.0, 0.01, 17.48], [2.02, 5.83, 7.01], [2.02, 3.5, 7.83], [0.0, 4.66, 8.66], [2.02, 5.83, 9.48], [2.02, 3.5, 10.31], [0.0, 4.66, 11.13], [2.02, 5.83, 11.96], [2.02, 3.51, 12.75], [4.04, 4.69, 13.6], [2.02, 5.86, 14.44], [2.02, 3.53, 15.19], [0.0, 4.69, 16.15], [2.02, 5.88, 16.9], [2.02, 3.57, 17.51], [4.04, 9.32, 7.01], [4.04, 6.99, 7.83], [2.02, 8.16, 8.66], [4.04, 9.32, 9.48], [0.0, 6.99, 10.31], [2.02, 8.16, 11.13], [4.04, 9.32, 11.96], [4.04, 7.01, 12.78], [2.02, 8.17, 13.61], [0.0, 9.34, 14.44], [0.0, 7.02, 15.28], [2.02, 8.19, 16.19], [0.0, 9.37, 16.89], [0.0, 7.06, 17.69], [2.02, 12.82, 7.01], [2.02, 10.49, 7.83], [0.0, 11.66, 8.66], [2.02, 12.82, 9.48], [2.02, 10.49, 10.31], [0.0, 11.66, 11.13], [2.02, 12.82, 11.96], [2.02, 10.49, 12.78], [4.04, 11.66, 13.6], [2.02, 12.81, 14.43], [2.02, 10.51, 15.28], [0.0, 11.66, 16.15], [2.02, 12.8, 16.95], [2.02, 10.38, 17.72], [4.03, 7.05, 33.32], [2.01, 8.7, 31.94], [2.01, 5.39, 31.94], [4.03, 3.37, 31.31], [4.03, 10.73, 31.31], [2.01, 12.08, 29.74], [2.02, 2.01, 29.74], [2.02, 7.04, 29.69], [4.04, 9.01, 28.83], [4.04, 5.08, 28.82], [4.03, 0.05, 28.84], [2.02, 3.57, 27.46], [2.02, 10.52, 27.47], [4.04, 12.25, 26.37], [4.04, 1.85, 26.36], [4.04, 7.05, 26.41], [2.02, 8.84, 25.21], [2.02, 5.25, 25.2], [2.02, 0.05, 25.16], [4.04, 3.52, 23.96], [4.04, 10.58, 24.04], [2.02, 12.2, 22.75], [2.02, 1.84, 22.67], [2.02, 7.04, 22.9], [4.04, 8.85, 21.82], [-0.0, 5.28, 21.66], [4.04, 13.94, 21.59], [2.02, 5.32, 19.5], [2.02, 10.29, 20.4], [4.04, 11.95, 19.03], [0.0, 2.96, 19.56], [2.02, 1.06, 18.67]], "largest_force_eV_per_A": 0.067}, "notes_on_the_results": {"warnings": ["The joined cell has rearranged, moving an atom of Te in ScTe by 2.0 Å, and another search could end elsewhere."]}, "run_times": ["structure search with the learned potential PET-MAD and D3 (88 atoms): 155 s on 16 vCPUs (AMD EPYC).", "r²SCAN+rVV10 relaxation of a slab in our DFT code, 4 runs (32 to 88 atoms): 39 to 3,667 s each on 16 vCPUs (Intel Xeon).", "r²SCAN+rVV10 single point of a slab in our DFT code, 3 runs (32 to 88 atoms): 31 to 891 s each on 16 vCPUs (Intel Xeon)."]}